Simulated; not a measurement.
{"series": "Crystals of Co with 3 ligands bound by 2 S", "what_changes": "the ligands, or the crystal's form", "about": "These values are gathered from the members' own records, and the series may have further members that aren't given here. A pair of members is compared in the methods that have both. The methods disagree on it if two put it in opposite orders, each by more than any stated margin, and it's otherwise too close to tell if one is within that margin. Signs are counted likewise. A percentage is null where the mean size is within the margin. Agreement between methods doesn't show that they're right.", "quantities": [{"quantity": "the static energy of sublimation, in kJ/mol", "methods_and_checks": ["Plane-wave PAW DFT in VASP 6.6.1, at 520 eV, without spin–orbit coupling. rev-vdW-DF2 relaxed the crystal, with its cell and in its starting symmetry unless a mode at Γ proved clearly unstable, and the free molecule. r²SCAN-D4, r²SCAN+rVV10 and, in all but the dearest crystals, PBE0-D4 are single points on those structures. The compound is taken to stay this crystal and to evaporate whole: melting, other crystal forms, the loss of a ligand and decomposition weren't calculated, so a value doesn't show that it can be sublimed. In a check against measurements, rev-vdW-DF2 met our marks for enthalpies and temperatures, but missed our mark for changes between like compounds. They're mostly halides, carbonyls, cyclopentadienyls and β-diketonates, with no amide or alkoxide. Some vibrations, single points and gases' shapes were redone after its first scores. On 69 measured crystals the enthalpy's mean error was 13% in rev-vdW-DF2, 13% in r²SCAN-D4, 19% in r²SCAN+rVV10 and 11% in PBE0-D4, with biases of +8%, +3%, +17% and +3%. Part of that is the measurements', as two of one compound differ by 13% on average, in the 39 that have several. In rev-vdW-DF2 the change between 92 like pairs was off by 14 kJ/mol (81% of its mean size), with the right sign in 40 of the 53 changes of 10 kJ/mol or more. On 29, the kelvins at which a measured pressure is reached were off by 8%, 12%, 8% and 12%, in that order of methods, and the pressures by a mean 1.0, 1.6, 1.0 and 1.7 powers of ten. For the 16 metal-organics, hypothetical packings included, log10 of the calculated pressure over the measured one averaged +1.2, +1.9, +0.1 and +2.4, and 9 M(acac)3's entropies of sublimation were 12 to 20% too high, which r²SCAN+rVV10's high enthalpies offset. Hypothetical packings were off by 24% in 25 enthalpies and 15% in 6 temperatures, in rev-vdW-DF2. The worst temperature, ZrBr4's, was off by -44%."], "members": [{"member": "Co(C6H12N3S2)3 (C6H12N3S2 is CN(C)C(=S)N=C([S-])N(C)C) in Pca2_1, COD 4000886", "note": "Free Co(C6H12N3S2)3 has 2 modes under 15 cm⁻¹ in size. Unless it's only a group's turning, such a mode swings too far in the harmonic model, and each may overstate the pressure two to four times.", "rev-vdW-DF2": 238.6, "r²SCAN-D4": 219.0, "r²SCAN+rVV10": 247.5, "PBE0-D4": 207.7}, {"member": "Co(C10H20N3S2)3 (C10H20N3S2 is CCN(CC)C(=S)N=C([S-])N(CC)CC) in P2_1/c, COD 4000887", "rev-vdW-DF2": 264.7, "r²SCAN-D4": 232.7, "r²SCAN+rVV10": 271.2}], "agreement": {"margin": 2.0, "all methods": {"on_each_member's_sign": {"agree": 2, "disagree": 0}, "on_each_pair's_order": {"agree": 1, "disagree": 0}}, "r²SCAN-D4 against rev-vdW-DF2": {"on_each_member's_sign": {"agree": 2, "disagree": 0}, "on_each_pair's_order": {"agree": 1, "disagree": 0}, "mean_difference": -25.8, "mean_absolute_difference_as_percent_of_the_mean_size": 10.3, "mean_absolute_difference_in_changes_between_members_as_percent_of_their_mean_size": 47.5}, "r²SCAN+rVV10 against rev-vdW-DF2": {"on_each_member's_sign": {"agree": 2, "disagree": 0}, "on_each_pair's_order": {"agree": 1, "disagree": 0}, "mean_difference": 7.7, "mean_absolute_difference_as_percent_of_the_mean_size": 3.1, "mean_absolute_difference_in_changes_between_members_as_percent_of_their_mean_size": 9.2}}}]}